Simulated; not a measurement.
{"material": "amorphous SiO₂/largely crystalline HfO₂ with an oxide layer of 75% Gd and 25% In", "family": "dipole layers between amorphous silica and largely crystalline hafnia", "design": {"dopant": "Gd", "codopant": "In", "share": 25}, "added_cations_1e14_per_cm2": {"Gd": 5.44, "In": 1.81}, "method": "Learned potentials made this structure. NEP89 quenched the two films, and PET-MAD relaxed them, and then, with every mass set to 25 u, melted the middle of the stack at 5000 K, held it at 3200 K for 4.5 ps, cooled it to 1400 K in 9 ps and then to 100 K, and relaxed it. r²SCAN in VASP at 420 eV (PAW, Γ point, dipole correction) then relaxed it for up to 12 steps, towards 0.12 eV/Å. Atoms tagged 0 stayed where the potentials put them, and those tagged 2 moved as one body. A threshold shift is the vacuum step of a blank, which is the same stack with a layer of HfO₂, less this stack's. The learned potential is poor for open 4f shells, so it melted Y in place of Gd, and only the DFT relaxation tells the two apart. There Gd is trivalent, with its 4f electrons held in the core, so their levels are left out of the gap. Our DFT code has no PAW file of Eu, Gd or Yb with 4f in the core, so VASP calculated these cells. The undoped ones are our DFT code's.", "check_against_measurements": "This method missed its check: for six elements, differences between mean shifts were 0.32 V off, where 0.25 was allowed and predicting no change gives 0.44. That supports a large change's direction, and not its size. The other quantities are unchecked. Measured with Gd alone, in other stacks: about −0.35 V from a cap of unknown dose, though +0.11 V without the gate's silicon overlayer (Caraveo-Frescas et al., Applied Physics Letters, 2012). No measured shift was compared for In.", "limits": "There is no silicon channel, gate metal or fixed charge, and the layer was put at the interface by hand. The potentials have no explicit long-range electrostatics. PET-MAD's energies favour large dipoles more than r²SCAN's do, so it probably exaggerates differences between layers. The slab's free faces can set its gap. The melt's height is fixed by an assumed volume for each oxide, which the added thickness mostly repeats.", "note": "This is one small glass. Its step scatters from glass to glass by 0.6 to 1.2 V, depending on the layer, so only the mean of many is a prediction. A state's shares are of its weight inside VASP's PAW spheres, and another division would give other shares.", "zero_of_the_shifts": "The blank only adds HfO₂ to HfO₂, which should shift nothing, yet its vacuum step lies 0.26 ± 0.05 V from that of the stack with no layer, for an unknown cause. So the zero of these shifts is unsure by about that much, and those from the blank were mostly more negative than the measured ones.", "threshold_shift_of_all_cells_V": {"mean": -0.324, "standard_error": 0.075, "cells": 127, "mean_from_the_stack_with_no_layer": -0.064}, "r2SCAN": {"vacuum_step_hafnia_less_silica_eV": -1.959, "slab_gap_eV": 3.385, "highest_filled_state_shares": {"O": 0.99, "Si": 0.01, "Hf": 0.0, "In": 0.0, "Gd": 0.0}, "lowest_empty_state_shares": {"O": 0.39, "Si": 0.01, "Hf": 0.1, "In": 0.42, "Gd": 0.08}, "threshold_shift_V": 0.334, "largest_force_left_eV_per_angstrom": 0.135, "dopants": {"Gd": {"effective_coordination_number": 5.19, "oxygen_bond_angstrom": 2.284, "share_of_its_oxygens_on_Si": 0.25, "share_of_its_oxygens_on_Hf": 0.71}, "In": {"effective_coordination_number": 4.06, "oxygen_bond_angstrom": 2.11, "share_of_its_oxygens_on_Si": 0.5, "share_of_its_oxygens_on_Hf": 0.25}}, "Si_O_Si_bridges": 43, "oxygens_on_one_Si": 10, "O_O_bonds": 0}, "structure_from_the_learned_potentials": {"cell_angstrom": [10.5, 10.5, 29.0], "elements": "O Si O O O O O O O O O O O Si Si Si O O Si Si O O O O Si Si O Si Si O Si O Si O O O O Si O Si Si O O O Si O O O O O Si O O O O O O O Si O Si O Si O O Si Si Si Si O O O O Hf O O O Hf O O O Hf O O Hf O O Hf Hf O O Hf O O O O Hf O O O O Hf Hf O Hf O Hf Hf O Hf O O O Hf O O Hf O O Hf O O O Hf Hf O Hf O O O O Hf Hf O O Hf O O O O O Hf O O O In O Gd Gd Gd O O Gd O O O In O O Gd O O O Gd", "tags": "10011000111011110011001000001110011011000111110101101001111000011100110012112122211122112221111112212122222121121222112122112111221221122111222111111111111111111111", "positions_angstrom": [[1.882, 2.035, 12.142], [8.002, 7.991, 5.955], [7.133, 3.147, 7.326], [8.078, 6.432, 9.332], [0.451, 4.399, 12.184], [8.863, 3.274, 5.418], [6.727, 7.056, 5.568], [1.797, 2.548, 8.405], [6.808, 8.852, 15.061], [5.364, 5.253, 13.168], [1.489, 8.427, 9.279], [3.029, 1.208, 6.491], [0.759, 9.72, 11.614], [5.782, 0.969, 10.856], [0.43, 2.765, 11.94], [3.921, 4.608, 13.449], [7.755, 9.486, 5.293], [6.931, 1.698, 5.069], [7.653, 7.658, 14.278], [0.14, 7.255, 14.185], [6.109, 5.636, 7.701], [7.339, 0.576, 7.429], [10.491, 2.542, 10.416], [2.779, 5.827, 8.306], [5.842, 5.8, 6.114], [6.678, 1.872, 8.196], [9.803, 2.257, 7.874], [6.895, 0.259, 5.87], [4.761, 8.884, 9.312], [2.922, 5.207, 12.328], [1.446, 5.676, 11.929], [10.271, 7.116, 8.086], [10.006, 3.238, 6.555], [3.536, 0.422, 13.105], [6.057, 5.786, 10.652], [5.298, 10.439, 5.873], [6.938, 7.283, 12.846], [6.592, 5.773, 12.231], [10.113, 4.796, 7.001], [2.876, 5.554, 6.707], [8.895, 7.682, 8.744], [6.812, 1.747, 9.812], [7.884, 4.842, 12.455], [5.352, 9.974, 10.345], [0.435, 9.405, 10.06], [1.525, 6.112, 10.411], [8.03, 8.326, 7.539], [3.723, 7.779, 9.928], [1.516, 6.285, 6.122], [5.863, 4.813, 16.733], [3.506, 1.837, 12.3], [4.183, 9.732, 8.038], [6.352, 0.836, 12.343], [0.881, 2.665, 5.906], [4.234, 6.1, 5.983], [9.428, 8.749, 9.848], [0.782, 6.884, 12.746], [4.348, 1.81, 10.931], [2.359, 7.052, 9.397], [3.01, 3.944, 6.513], [10.464, 6.344, 6.662], [6.355, 4.455, 5.298], [4.367, 0.51, 7.076], [1.353, 0.828, 15.637], [0.504, 0.291, 9.189], [6.464, 6.36, 9.157], [2.219, 2.569, 6.825], [7.271, 3.165, 5.713], [0.415, 1.878, 8.996], [5.962, 7.88, 8.944], [9.401, 7.14, 5.656], [5.075, 1.674, 7.979], [0.848, 4.934, 19.65], [9.142, 10.113, 23.503], [8.902, 3.443, 18.483], [6.921, 10.192, 19.287], [5.642, 8.649, 22.11], [9.12, 1.2, 19.622], [2.142, 0.872, 21.923], [2.143, 3.397, 22.112], [7.393, 0.906, 23.879], [6.339, 6.85, 16.844], [1.045, 3.232, 17.348], [2.177, 0.838, 18.574], [7.391, 7.531, 22.4], [3.89, 6.157, 23.871], [3.87, 7.376, 20.31], [3.793, 4.898, 16.779], [2.143, 10.114, 23.505], [3.893, 8.965, 23.931], [9.14, 0.866, 21.92], [5.522, 1.294, 19.715], [5.145, 0.839, 17.774], [0.138, 2.36, 20.278], [8.676, 0.961, 17.577], [7.44, 7.865, 20.346], [5.564, 4.844, 19.964], [3.892, 0.907, 23.875], [2.142, 8.647, 22.112], [10.193, 9.977, 19.57], [5.643, 6.123, 21.918], [2.146, 6.505, 19.446], [3.892, 2.282, 22.404], [9.142, 3.392, 22.115], [5.642, 4.866, 23.5], [7.389, 3.716, 23.93], [3.891, 7.533, 22.402], [9.136, 8.144, 19.328], [7.391, 8.965, 23.926], [2.125, 9.844, 19.883], [3.894, 2.326, 20.365], [0.394, 3.714, 23.93], [7.408, 4.782, 20.509], [5.643, 10.115, 23.503], [9.144, 8.644, 22.112], [0.39, 6.155, 23.88], [9.27, 4.594, 20.043], [3.544, 4.899, 19.035], [9.146, 6.116, 21.919], [3.214, 1.054, 16.84], [2.136, 6.121, 21.921], [3.893, 3.716, 23.929], [1.991, 6.128, 17.335], [6.964, 10.115, 17.184], [0.392, 7.527, 22.405], [0.56, 7.633, 20.266], [5.569, 8.448, 19.634], [1.209, 8.334, 14.806], [0.393, 8.963, 23.931], [7.392, 6.158, 23.871], [4.152, 9.992, 20.022], [2.142, 4.865, 23.503], [7.391, 2.279, 22.405], [5.87, 3.2, 18.892], [3.715, 2.909, 16.762], [0.393, 2.279, 22.404], [5.642, 3.399, 22.109], [8.195, 8.458, 17.565], [2.277, 8.498, 18.466], [9.275, 6.195, 18.707], [5.645, 0.873, 21.923], [9.142, 4.864, 23.503], [0.39, 0.904, 23.875], [7.428, 1.94, 20.376], [5.536, 8.667, 17.637], [10.275, 1.867, 16.433], [9.224, 8.057, 14.016], [7.057, 2.98, 17.027], [1.442, 10.353, 13.55], [10.415, 5.042, 17.095], [7.604, 6.412, 15.317], [3.254, 4.898, 14.869], [5.593, 0.063, 14.168], [10.384, 5.831, 14.948], [9.02, 3.475, 15.781], [10.012, 2.317, 13.183], [9.183, 4.222, 13.848], [4.062, 2.988, 13.287], [5.916, 6.453, 18.83], [2.819, 8.154, 16.366], [3.784, 10.037, 15.656], [6.699, 1.082, 15.734], [4.468, 6.838, 16.191], [2.078, 3.098, 19.341]]}, "structure_after_r2SCAN": {"cell_angstrom": [10.5, 10.5, 29.0], "elements": "O Si O O O O O O O O O O O Si Si Si O O Si Si O O O O Si Si O Si Si O Si O Si O O O O Si O Si Si O O O Si O O O O O Si O O O O O O O Si O Si O Si O O Si Si Si Si O O O O Hf O O O Hf O O O Hf O O Hf O O Hf Hf O O Hf O O O O Hf O O O O Hf Hf O Hf O Hf Hf O Hf O O O Hf O O Hf O O Hf O O O Hf Hf O Hf O O O O Hf Hf O O Hf O O O O O Hf O O O In O Gd Gd Gd O O Gd O O O In O O Gd O O O Gd", "tags": "10011000111011110011001000001110011011000111110101101001111000011100110012112122211122112221111112212122222121121222112122112111221221122111222111111111111111111111", "positions_angstrom": [[1.886, 2.05, 12.028], [8.002, 7.991, 5.955], [7.133, 3.147, 7.326], [8.048, 6.469, 9.371], [0.388, 4.372, 12.07], [8.863, 3.274, 5.418], [6.727, 7.056, 5.568], [1.797, 2.548, 8.405], [6.736, 8.642, 14.979], [5.267, 5.244, 13.101], [1.519, 8.444, 9.143], [3.029, 1.208, 6.491], [0.826, 9.661, 11.514], [5.8, 0.995, 10.788], [0.409, 2.726, 11.893], [3.838, 4.54, 13.318], [7.755, 9.486, 5.293], [6.931, 1.698, 5.069], [7.618, 7.505, 14.151], [0.095, 7.135, 14.099], [6.109, 5.636, 7.701], [7.339, 0.576, 7.429], [10.438, 2.464, 10.39], [2.779, 5.827, 8.306], [5.842, 5.8, 6.114], [6.678, 1.872, 8.196], [9.803, 2.257, 7.874], [6.895, 0.259, 5.87], [4.745, 8.889, 9.314], [2.881, 5.102, 12.142], [1.4, 5.624, 11.815], [10.271, 7.116, 8.086], [10.006, 3.238, 6.555], [3.573, 0.361, 12.845], [5.951, 5.736, 10.568], [5.298, 10.439, 5.873], [6.877, 7.22, 12.718], [6.487, 5.708, 12.126], [10.113, 4.796, 7.001], [2.876, 5.554, 6.707], [8.895, 7.682, 8.744], [6.86, 1.758, 9.79], [7.763, 4.755, 12.31], [5.361, 9.976, 10.339], [0.468, 9.394, 9.967], [1.444, 6.16, 10.331], [8.03, 8.326, 7.539], [3.697, 7.8, 9.962], [1.516, 6.285, 6.122], [5.763, 4.692, 16.524], [3.495, 1.824, 12.148], [4.183, 9.732, 8.038], [6.402, 0.874, 12.257], [0.881, 2.665, 5.906], [4.234, 6.1, 5.983], [9.45, 8.758, 9.822], [0.822, 6.839, 12.689], [4.378, 1.853, 10.804], [2.356, 7.067, 9.359], [3.01, 3.944, 6.513], [10.464, 6.344, 6.662], [6.355, 4.455, 5.298], [4.367, 0.51, 7.076], [1.239, 0.731, 15.401], [0.54, 0.274, 9.105], [6.442, 6.363, 9.133], [2.219, 2.569, 6.825], [7.271, 3.165, 5.713], [0.416, 1.857, 8.97], [5.922, 7.876, 8.919], [9.401, 7.14, 5.656], [5.075, 1.674, 7.979], [0.65, 4.752, 19.338], [8.971, 9.888, 23.222], [8.751, 3.184, 18.31], [6.709, 9.994, 19.033], [5.47, 8.425, 21.829], [8.966, 1.026, 19.341], [1.971, 0.648, 21.642], [1.971, 3.173, 21.83], [7.221, 0.682, 23.598], [6.255, 6.716, 16.625], [0.9, 2.995, 17.072], [2.094, 0.642, 18.248], [7.22, 7.306, 22.118], [3.719, 5.932, 23.59], [3.742, 7.158, 20.066], [3.696, 4.804, 16.58], [1.971, 9.89, 23.223], [3.722, 8.74, 23.65], [8.969, 0.642, 21.639], [5.366, 1.12, 19.452], [5.005, 0.69, 17.5], [0.027, 2.082, 20.03], [8.514, 0.737, 17.31], [7.264, 7.67, 20.099], [5.396, 4.704, 19.72], [3.721, 0.682, 23.593], [1.971, 8.423, 21.831], [9.986, 9.768, 19.283], [5.471, 5.899, 21.637], [1.98, 6.328, 19.255], [3.72, 2.057, 22.123], [8.97, 3.168, 21.834], [5.471, 4.641, 23.219], [7.218, 3.492, 23.648], [3.719, 7.308, 22.12], [8.964, 7.942, 19.113], [7.22, 8.74, 23.645], [2.02, 9.788, 19.661], [3.708, 2.06, 20.11], [0.222, 3.489, 23.648], [7.227, 4.592, 20.266], [5.472, 9.891, 23.222], [8.972, 8.419, 21.83], [0.218, 5.93, 23.598], [9.079, 4.436, 19.793], [3.391, 4.734, 18.832], [8.974, 5.892, 21.638], [3.069, 0.985, 16.52], [1.965, 5.896, 21.64], [3.721, 3.491, 23.648], [1.915, 5.983, 17.156], [6.778, 9.931, 16.945], [0.22, 7.303, 22.124], [0.298, 7.336, 20.034], [5.417, 8.268, 19.385], [1.131, 8.174, 14.812], [0.221, 8.739, 23.65], [7.22, 5.933, 23.59], [4.002, 9.802, 19.771], [1.97, 4.64, 23.222], [7.22, 2.055, 22.124], [5.661, 3.037, 18.686], [3.622, 2.816, 16.539], [0.221, 2.054, 22.122], [5.47, 3.174, 21.828], [7.936, 8.217, 17.384], [2.075, 8.302, 18.396], [9.032, 5.994, 18.456], [5.473, 0.648, 21.641], [8.971, 4.64, 23.222], [0.218, 0.68, 23.594], [7.268, 1.727, 20.106], [5.289, 8.514, 17.387], [10.078, 1.705, 16.099], [9.175, 7.935, 13.899], [6.851, 2.79, 16.781], [1.589, 10.106, 13.476], [10.299, 4.858, 16.907], [7.559, 6.216, 15.132], [3.081, 4.79, 14.703], [5.56, -0.174, 13.88], [10.291, 5.687, 14.78], [8.832, 3.35, 15.612], [9.998, 2.298, 13.149], [9.054, 4.154, 13.704], [4.058, 2.93, 13.182], [5.749, 6.302, 18.576], [2.816, 8.063, 16.314], [3.591, 9.952, 15.317], [6.555, 0.867, 15.483], [4.392, 6.676, 15.928], [1.922, 2.923, 19.063]]}, "run_times": ["melt and quench of 2 cells with the learned potential PET-MAD, 64 runs (164 atoms): 2,525 to 8,018 s each on 4 vCPUs (AMD EPYC, Intel Xeon).", "r²SCAN relaxation in VASP, 128 runs (164 atoms): 1,011 to 12,956 s each on 16 vCPUs (AMD EPYC, Intel Xeon).", "HSE06 single point in VASP, 4 runs (164 atoms): 1,352 to 2,880 s each on 16 vCPUs (AMD EPYC)."]}